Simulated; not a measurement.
{"formula": "Ba4Pt2Br", "space_group": "R-3m", "property": "orbital make-up of the electronic states", "method": {"name": "r²SCAN+rVV10, with Löwdin's projections of the states", "program": "our DFT code", "known_error": "In our tests on 61 crystals, our DFT code and VASP agreed within 0.05 eV on a centre and 1 point on a share nine times in ten, but another choice of orbitals often changes a share by 10 to 60% of itself, and typically moves a centre by 0.1 eV, or by 0.3 for an early metal's d and 0.7 for a metal's p."}, "notes": ["Our DFT code projects the states on free atoms' orbitals, made orthogonal by Löwdin's method, and our own script averages over energy, so counts and shares are approximate.", "A shell's centre is the mean energy of the middle 80% of its filled states, over all its element's atoms, and its marks are the means around their 10% and 90% points. Its count includes its share of the bonds, so a formally empty shell has one too.", "Energies are from the Fermi level, and states are counted down to −12 eV, or −17 for Ba 5p and Br 4p. A shell may have gaps between its marks, so its centre is a mean and needn't be a level. Weight in a distant band can pull a mark far out, and the centre too.", "Densities of states are of both spins, and are converged to about 5%, except beside narrow peaks and in dips. Those at the Fermi level are averaged over about 0.1 eV, so beside a steep edge they take in its tail.", "The rest of the states lies in shells that aren't named, such as most elements' outer s, or in no orbital, as between the atoms. Most metals' empty p shells aren't projected on, so their neighbours' counts and shares take in part of that weight.", "The empty d shell of Ba is projected on for the shares, and not for the counts.", "The d shell of Ba is wide enough to take in part of the neighbours' states, so its weight at the Fermi level can be too high.", "These states are calculated without spin–orbit coupling, which would split Ba 5p, Br 4p and Pt 5d."], "structure": {"cell": {"a": 4.516, "c": 46.352}, "sites": [["Ba", "6c", 0, 0, 0.1232], ["Ba", "6c", 0, 0, 0.2837], ["Pt", "6c", 0, 0, 0.4198], ["Br", "3a", 0, 0, 0]], "relaxed_in": "r²SCAN+rVV10", "starting_structure": "a calculated one from the Alexandria database"}, "values": {"filled_shells": {"Ba 5p": {"electrons_per_atom": 6.0, "centre_eV": -14.16, "lower_mark_eV": -14.4, "upper_mark_eV": -14.0}, "Pt 5d": {"electrons_per_atom": 9.5, "centre_eV": -2.97, "lower_mark_eV": -3.3, "upper_mark_eV": -2.8}, "Br 4p": {"electrons_per_atom": 5.8, "centre_eV": -5.46, "lower_mark_eV": -5.8, "upper_mark_eV": -5.1}}, "states_at_the_fermi_level_per_eV_per_atom": 0.44, "mean_states_per_eV_per_atom_in_ranges_from_the_fermi_level": {"−1.5 to 0 eV": 0.29, "−0.3 to 0 eV": 0.44, "0 to 0.3 eV": 0.41, "0 to 1.5 eV": 0.85}, "shares_at_the_fermi_level_percent": {"Ba 5d": 70, "Pt 5d": 2, "Br 4p": 1, "the rest": 27}, "states_at_the_fermi_level_per_eV_per_atom_of_its_element": {"Ba 5d": 0.55, "Pt 5d": 0.032, "Br 4p": 0.039}}, "ground_state": {"method": "r²SCAN+rVV10", "program": "our DFT code", "energy_above_hull_meV_per_atom": 0, "magnetic_order": "none"}, "notes_on_the_results": {"notes": ["Within 1.5 eV of the Fermi level the density of states, per eV and atom and averaged over about 0.1 eV, is highest (1.54) at +1.15 eV. Unaveraged, it is under 0.002, as in a gap or a very light band, from about −2.67 to −1.42 eV."]}, "run_times": {"this_property": ["Our DFT code, r²SCAN+rVV10 single point with density of states, 2 runs (7 atoms, 9×9×9 k-mesh, 17×17×17 k-mesh for the density of states): 84 to 97 s each on 16 vCPUs (Intel Xeon).", "Of these, the runs added for the analysis of the shells (methods run: r²SCAN+rVV10) used 26 vCPU-minutes.", "Of these, the runs added for the analysis of the Fermi level (methods run: r²SCAN+rVV10) used 22 vCPU-minutes.", "A calculation may also rest on runs that weren't added for it."]}}